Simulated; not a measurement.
{"material": "amorphous SiO₂/largely crystalline HfO₂ with an oxide layer of 50% Ca and 50% Pr", "family": "dipole layers between amorphous silica and largely crystalline hafnia", "design": {"dopant": "Pr", "codopant": "Ca", "share": 50}, "added_cations_1e14_per_cm2": {"Ca": 3.63, "Pr": 3.63}, "method": "Learned potentials made this structure. NEP89 quenched the two films, and PET-MAD relaxed them, and then, with every mass set to 25 u, melted the middle of the stack at 5000 K, held it at 3200 K for 4.5 ps, cooled it to 1400 K in 9 ps and then to 100 K, and relaxed it. r²SCAN in our DFT code at 500 eV (PAW, Γ point, dipole correction) then relaxed it for up to 12 steps, towards 0.12 eV/Å. Atoms tagged 0 stayed where the potentials put them, and those tagged 2 moved as one body. The undoped stacks' and crystalline oxides' values were calculated beforehand in our DFT code, with the same PAW files. A threshold shift is the vacuum step of a blank, which is the same stack with a layer of HfO₂, less this stack's. The learned potential is poor for open 4f shells, so it melted La in place of Pr, and only the DFT relaxation tells the two apart. There Pr is trivalent, with its 4f electrons held in the core, so their levels are left out of the gap.", "check_against_measurements": "This method missed its check: for six elements, differences between mean shifts were 0.32 V off, where 0.25 was allowed and predicting no change gives 0.44. That supports a large change's direction, and not its size. The other quantities are unchecked. No measured shift was compared for Ca. No measured shift was compared for Pr.", "limits": "There is no silicon channel, gate metal or fixed charge, and the layer was put at the interface by hand. The potentials have no explicit long-range electrostatics. PET-MAD's energies favour large dipoles more than r²SCAN's do, so it probably exaggerates differences between layers. The slab's free faces can set its gap. The melt's height is fixed by an assumed volume for each oxide, which the added thickness mostly repeats.", "note": "This is one small glass. Its step scatters from glass to glass by 0.6 to 1.2 V, depending on the layer, so only the mean of many is a prediction. A state's shares are as our DFT code divides it among the atoms, and another division would give other shares.", "caution": "Some of these results are doubtful; see the notes after them.", "zero_of_the_shifts": "The blank only adds HfO₂ to HfO₂, which should shift nothing, yet its vacuum step lies 0.26 ± 0.05 V from that of the stack with no layer, for an unknown cause. So the zero of these shifts is unsure by about that much, and those from the blank were mostly more negative than the measured ones.", "threshold_shift_of_all_cells_V": {"mean": -0.807, "standard_error": 0.086, "cells": 125, "mean_from_the_stack_with_no_layer": -0.549}, "r2SCAN": {"vacuum_step_hafnia_less_silica_eV": -0.577, "slab_gap_eV": 3.961, "highest_filled_state_shares": {"O": 0.96, "Si": 0.0, "Hf": 0.04, "Ca": 0.0, "Pr": 0.0}, "lowest_empty_state_shares": {"O": 0.47, "Si": 0.0, "Hf": 0.53, "Ca": 0.0, "Pr": 0.0}, "threshold_shift_V": -0.191, "largest_force_left_eV_per_angstrom": 0.321, "dopants": {"Ca": {"effective_coordination_number": 3.96, "oxygen_bond_angstrom": 2.272, "share_of_its_oxygens_on_Si": 0.8, "share_of_its_oxygens_on_Hf": 0.27}, "Pr": {"effective_coordination_number": 6.2, "oxygen_bond_angstrom": 2.464, "share_of_its_oxygens_on_Si": 0.57, "share_of_its_oxygens_on_Hf": 0.48}}, "Si_O_Si_bridges": 40, "oxygens_on_one_Si": 16, "O_O_bonds": 0}, "structure_from_the_learned_potentials": {"cell_angstrom": [10.5, 10.5, 29.0], "elements": "O Si Si O O Si Si O O Si O O O O O O Si Si O O O O O Si O O O O O Si O O Si Si Si O O O O O Si O Si O O Si O Si O O O O O O Si Si Si O Si O Si O O O O O Si Si Si O O O O O Hf O O O O O Hf O Hf O Hf O O O O Hf O O O O O Hf O Hf Hf O Hf O O Hf Hf O O O O Hf O O Hf O O Hf Hf O Hf Hf O Hf Hf O O O Hf O O O O Hf O Hf O O Hf Hf O O O O O O Ca O Ca Pr O O Pr Ca O Ca Pr O O O O O O Pr", "tags": "100010010110110111110011000011111010011100101100100110011100101100100111222212212121221211222221122221211212112212211212111111212112211222111111111111111111111111", "positions_angstrom": [[1.838, 2.722, 10.836], [0.858, 0.258, 6.519], [0.683, 7.931, 6.171], [0.767, 7.976, 7.801], [2.979, 6.578, 16.273], [5.648, 7.048, 6.426], [1.409, 3.101, 6.584], [10.358, 9.804, 15.458], [6.904, 7.275, 5.374], [0.381, 4.265, 14.123], [1.724, 9.133, 17.418], [8.52, 2.298, 8.047], [5.258, 1.374, 11.886], [4.448, 10.066, 10.117], [2.857, 6.079, 7.891], [2.631, 10.13, 15.144], [1.31, 10.075, 16.102], [5.053, 1.077, 10.261], [8.055, 7.857, 11.109], [1.868, 9.072, 10.15], [10.346, 3.455, 6.326], [1.143, 9.414, 5.637], [5.405, 0.2, 14.27], [7.15, 8.52, 12.234], [4.306, 6.373, 5.77], [8.108, 4.556, 6.825], [7.948, 8.412, 7.458], [8.141, 2.042, 5.574], [7.475, 7.73, 13.6], [7.608, 2.572, 9.413], [10.038, 6.327, 10.808], [2.073, 6.185, 10.625], [5.072, 8.571, 10.269], [8.178, 8.204, 5.837], [6.354, 0.816, 13.128], [1.36, 10.481, 8.042], [1.685, 6.778, 5.643], [3.915, 1.948, 9.521], [7.281, 10.124, 12.414], [3.052, 9.636, 12.389], [8.206, 0.493, 6.127], [6.148, 6.028, 7.574], [6.744, 6.75, 14.705], [6.993, 0.261, 7.222], [0.09, 4.71, 20.192], [1.616, 9.294, 11.772], [1.627, 2.932, 8.171], [8.802, 3.104, 6.65], [9.885, 8.756, 9.569], [5.395, 8.51, 7.155], [6.852, 3.969, 9.076], [8.396, 2.804, 10.786], [4.273, 7.243, 9.769], [9.749, 0.4, 6.641], [2.838, 5.842, 6.297], [2.682, 3.028, 9.507], [9.078, 7.348, 9.969], [6.442, 8.925, 9.432], [6.639, 9.308, 7.89], [1.596, 1.596, 5.951], [0.876, 6.408, 11.693], [2.412, 4.269, 6.011], [7.4, 1.95, 13.585], [6.489, 1.388, 9.58], [9.667, 7.594, 5.648], [8.064, 9.692, 5.132], [3.202, 6.016, 9.475], [0.899, 9.18, 8.892], [7.376, 5.182, 8.142], [8.35, 6.252, 8.963], [0.743, 5.299, 12.88], [3.545, 4.43, 9.61], [4.596, 6.578, 22.056], [4.266, 8.328, 23.867], [3.118, 10.078, 23.441], [7.075, 4.828, 23.821], [8.516, 5.899, 18.788], [9.52, 8.331, 23.864], [7.118, 10.082, 21.862], [7.673, 0.858, 16.501], [0.454, 1.328, 22.335], [6.754, 0.122, 18.878], [5.711, 4.828, 22.343], [3.117, 8.785, 19.602], [3.121, 3.078, 23.439], [1.823, 4.834, 23.817], [6.988, 4.083, 17.352], [7.124, 6.572, 21.86], [8.535, 1.781, 19.688], [3.468, 7.7, 17.844], [4.594, 3.078, 22.048], [4.592, 10.081, 22.057], [9.845, 6.582, 22.052], [1.822, 1.328, 23.807], [9.519, 4.834, 23.868], [8.447, 10.117, 19.883], [9.988, 10.32, 18.708], [8.374, 6.579, 23.444], [5.709, 1.33, 22.346], [9.517, 1.324, 23.863], [8.372, 3.079, 23.45], [4.744, 9.368, 17.557], [1.868, 3.082, 21.855], [7.337, 2.051, 18.026], [5.164, 4.392, 18.386], [7.124, 3.079, 21.863], [5.352, 2.321, 18.041], [9.844, 3.082, 22.059], [0.885, 1.428, 20.24], [8.678, 5.054, 16.834], [9.838, 10.078, 22.046], [7.078, 8.328, 23.813], [10.284, 2.897, 19.294], [1.868, 10.076, 21.854], [1.873, 6.578, 21.855], [1.973, 4.961, 17.207], [6.819, 6.745, 19.697], [4.263, 1.333, 23.867], [1.384, 9.958, 19.346], [3.121, 6.577, 23.442], [1.496, 4.431, 15.271], [2.996, 2.434, 20.089], [0.025, 6.485, 19.289], [9.36, 4.438, 14.779], [9.307, 3.032, 17.483], [1.558, 3.242, 18.397], [0.459, 4.832, 22.34], [5.266, 6.563, 18.257], [1.825, 8.33, 23.812], [6.279, 5.346, 14.058], [2.006, 6.413, 18.701], [8.372, 10.078, 23.443], [7.075, 1.333, 23.822], [4.715, 10.077, 19.527], [5.739, 8.404, 20.279], [4.265, 4.824, 23.862], [0.458, 8.332, 22.336], [5.707, 8.33, 22.343], [5.551, 7.631, 15.329], [4.758, 1.383, 20.422], [6.118, 4.905, 20.146], [8.035, 8.367, 18.99], [0.026, 5.688, 17.353], [0.324, 8.299, 20.183], [7.744, 3.975, 12.923], [3.822, 4.122, 16.847], [10.32, 1.947, 11.353], [3.684, 1.604, 16.428], [2.976, 0.761, 18.84], [3.712, 2.71, 14.405], [6.98, 9.102, 16.85], [4.116, 8.854, 14.131], [0.346, 2.748, 13.493], [4.033, 4.901, 14.801], [2.755, 1.464, 12.883], [7.82, 6.652, 15.943], [3.632, 4.148, 19.593], [1.069, 7.866, 12.374], [1.232, 1.179, 16.504], [0.702, 0.08, 12.063], [5.568, 8.256, 11.806], [9.626, 1.473, 15.38]]}, "structure_after_r2SCAN": {"cell_angstrom": [10.5, 10.5, 29.0], "elements": "O Si Si O O Si Si O O Si O O O O O O Si Si O O O O O Si O O O O O Si O O Si Si Si O O O O O Si O Si O O Si O Si O O O O O O Si Si Si O Si O Si O O O O O Si Si Si O O O O O Hf O O O O O Hf O Hf O Hf O O O O Hf O O O O O Hf O Hf Hf O Hf O O Hf Hf O O O O Hf O O Hf O O Hf Hf O Hf Hf O Hf Hf O O O Hf O O O O Hf O Hf O O Hf Hf O O O O O O Ca O Ca Pr O O Pr Ca O Ca Pr O O O O O O Pr", "tags": "100010010110110111110011000011111010011100101100100110011100101100100111222212212121221211222221122221211212112212211212111111212112211222111111111111111111111111", "positions_angstrom": [[1.876, 2.744, 10.803], [0.858, 0.258, 6.519], [0.683, 7.931, 6.171], [0.767, 7.976, 7.801], [2.812, 6.93, 15.876], [5.648, 7.048, 6.426], [1.409, 3.101, 6.584], [10.238, 9.975, 15.108], [6.904, 7.275, 5.374], [0.274, 4.261, 13.809], [1.624, 9.294, 17.076], [8.52, 2.298, 8.047], [5.2, 1.249, 11.85], [4.463, 9.969, 10.04], [2.857, 6.079, 7.891], [2.424, 10.626, 14.904], [1.107, 10.297, 15.859], [5.036, 0.986, 10.218], [8.231, 7.755, 11.107], [1.909, 8.911, 10.091], [10.346, 3.455, 6.326], [1.143, 9.414, 5.637], [5.63, -0.099, 14.17], [7.235, 8.52, 12.104], [4.306, 6.373, 5.77], [8.108, 4.556, 6.825], [7.948, 8.412, 7.458], [8.141, 2.042, 5.574], [7.526, 7.883, 13.547], [7.584, 2.555, 9.389], [10.353, 6.481, 10.292], [2.308, 6.06, 10.736], [5.133, 8.495, 10.225], [8.178, 8.204, 5.837], [6.388, 0.694, 13.002], [1.36, 10.481, 8.042], [1.685, 6.778, 5.643], [3.882, 1.843, 9.488], [7.337, 10.132, 12.136], [3.076, 9.522, 12.392], [8.206, 0.493, 6.127], [6.148, 6.028, 7.574], [6.706, 6.787, 14.449], [6.993, 0.261, 7.222], [0.074, 4.754, 19.797], [1.664, 9.214, 11.711], [1.627, 2.932, 8.171], [8.802, 3.104, 6.65], [9.83, 8.921, 9.47], [5.395, 8.51, 7.155], [6.852, 3.969, 9.076], [8.394, 2.768, 10.742], [4.379, 7.16, 9.693], [9.749, 0.4, 6.641], [2.838, 5.842, 6.297], [2.718, 2.996, 9.471], [9.134, 7.423, 9.813], [6.517, 8.908, 9.427], [6.639, 9.308, 7.89], [1.596, 1.596, 5.951], [0.908, 6.397, 11.488], [2.412, 4.269, 6.011], [7.367, 1.906, 13.414], [6.458, 1.384, 9.552], [9.667, 7.594, 5.648], [8.064, 9.692, 5.132], [3.294, 5.949, 9.448], [0.899, 9.18, 8.892], [7.376, 5.182, 8.142], [8.325, 6.273, 8.926], [0.399, 5.243, 12.504], [3.648, 4.356, 9.492], [4.498, 6.699, 21.689], [4.168, 8.449, 23.5], [3.02, 10.199, 23.074], [6.977, 4.949, 23.453], [8.456, 6.0, 18.524], [9.421, 8.452, 23.497], [7.02, 10.202, 21.494], [7.538, 0.997, 16.194], [0.356, 1.449, 21.967], [6.61, 0.257, 18.489], [5.612, 4.948, 21.975], [3.043, 8.932, 19.261], [3.022, 3.199, 23.071], [1.725, 4.954, 23.45], [6.869, 4.222, 17.087], [7.026, 6.693, 21.492], [8.466, 1.887, 19.277], [3.408, 7.812, 17.594], [4.496, 3.199, 21.681], [4.494, 10.202, 21.689], [9.747, 6.703, 21.684], [1.723, 1.449, 23.44], [9.42, 4.954, 23.5], [8.297, 10.23, 19.517], [9.886, 10.387, 18.437], [8.276, 6.7, 23.077], [5.611, 1.451, 21.978], [9.418, 1.445, 23.495], [8.274, 3.2, 23.082], [4.619, 9.451, 17.137], [1.77, 3.203, 21.487], [7.174, 2.183, 17.695], [5.056, 4.554, 18.067], [7.026, 3.2, 21.496], [5.154, 2.488, 17.674], [9.746, 3.203, 21.692], [0.846, 1.582, 19.845], [8.581, 5.155, 16.587], [9.74, 10.199, 21.679], [6.979, 8.449, 23.446], [10.281, 2.973, 18.799], [1.77, 10.196, 21.487], [1.775, 6.699, 21.487], [1.85, 5.298, 16.733], [6.734, 6.897, 19.335], [4.165, 1.454, 23.5], [1.289, 10.092, 19.007], [3.022, 6.698, 23.075], [1.452, 4.599, 14.851], [3.0, 2.545, 19.842], [-0.045, 6.578, 18.985], [9.279, 4.382, 14.518], [9.168, 3.149, 17.09], [1.514, 3.455, 17.836], [0.361, 4.953, 21.973], [5.161, 6.7, 17.937], [1.727, 8.451, 23.444], [6.361, 5.39, 13.725], [1.929, 6.547, 18.363], [8.274, 10.199, 23.076], [6.976, 1.454, 23.455], [4.645, 10.229, 19.121], [5.65, 8.548, 19.913], [4.167, 4.945, 23.494], [0.36, 8.453, 21.969], [5.608, 8.45, 21.975], [5.398, 7.515, 14.999], [4.762, 1.511, 20.058], [6.013, 5.052, 19.803], [7.89, 8.504, 18.56], [-0.09, 5.888, 17.005], [0.263, 8.395, 19.834], [7.71, 3.942, 12.691], [3.731, 4.494, 16.509], [10.355, 1.885, 11.152], [3.178, 2.097, 16.336], [2.918, 0.901, 18.536], [3.69, 2.855, 14.187], [6.825, 9.272, 16.372], [3.844, 8.929, 14.37], [0.338, 2.703, 13.29], [4.101, 5.048, 14.405], [2.73, 1.436, 12.799], [7.703, 6.736, 15.744], [3.532, 4.247, 19.282], [1.056, 7.797, 12.29], [0.873, 1.298, 16.484], [0.768, 0.038, 11.84], [5.679, 8.144, 11.708], [9.419, 1.634, 15.077]]}, "notes_on_the_results": {"known_limit": "Where our DFT code holds a lanthanide's 4f shell in the core, it uses pslibrary's PAW files with an added f projector. That projector was set by agreement with VASP, so a repeat in VASP isn't wholly independent. "}, "run_times": ["melt and quench of 2 cells with the learned potential PET-MAD, 64 runs (162 atoms): 2,072 to 5,404 s each on 4 vCPUs (AMD EPYC, Intel Xeon).", "r²SCAN relaxation in our DFT code, 126 runs (162 atoms): 146 to 1,388 s each on 16 vCPUs (AMD EPYC, Intel Xeon).", "HSE06 single point in our DFT code, 4 runs (162 atoms): 453 to 1,267 s each on 16 vCPUs (AMD EPYC, Intel Xeon)."]}